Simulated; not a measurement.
{"formula": "Mn2SiF8", "space_group": "C2/m", "property": "electric field gradients and quadrupole couplings", "method": {"name": "r²SCAN+U (U = 1.7 eV on Mn)", "program": "dft", "known_error": "In our tests on 74 crystals, none a known magnet or with a U, 83 quadrupole couplings lay typically 10% from the measured ones, but small ones can be far off, and in four salts with nearly degenerate d orbitals Fe's Mössbauer splittings were mostly 1.6 to 3 times too large."}, "notes": ["The gradients are for atoms at rest. Vzz is the tensor's principal value of largest size. A coupling is the size of eQVzz/h, for the isotope's tabulated quadrupole moment Q (Stone, IAEA, INDC(NDS)-0833, 2021). A site's number counts its element's sites in the structure's order.", "The gradients are those of the magnetic state, whose order, uneven filling of the orbitals or slight distortion can give a site a gradient or an asymmetry that the structure's symmetry forbids. Where it makes a site's atoms differ, the largest is given. An NQR line leaves out the hyperfine field of that order, which would split it.", "The remaining notes are on the crystal's structure and ground state.", "In our tests on five chlorides and bromides, the gap in r²SCAN with a U was up to 1.5 eV too narrow. We have tested no fluoride, whose gap may be several eV too narrow.", "r²SCAN+U can choose the wrong magnetic order, or give one to a crystal that really has none."], "caution": "Some of these results are doubtful; see the notes after them.", "values": {"sites": {"Mn": {"Vzz_1e21_V_per_m2": -3.77, "asymmetry": 0.9, "Vzz_axis": "towards a neighbouring F", "isotope": "55Mn", "quadrupole_coupling_size_MHz": 30.1, "highest_NQR_line_MHz": 8.1}, "Si": {"Vzz_1e21_V_per_m2": -1.98, "asymmetry": 0.08}, "F1": {"Vzz_1e21_V_per_m2": 15.0, "asymmetry": 0.08}, "F2": {"Vzz_1e21_V_per_m2": -5.46, "asymmetry": 0.9}, "F3": {"Vzz_1e21_V_per_m2": 13.4, "asymmetry": 0.4}}}, "structure": {"cell": {"a": 8.738, "b": 6.752, "c": 4.301, "beta": 107.3}, "sites": [["Mn", "4i", 0.3448, 0, 0.6579], ["Si", "2a", 0, 0, 0], ["F", "4i", 0.1212, 0, 0.768], ["F", "4i", 0.4058, 0, 0.2051], ["F", "8j", 0.1187, 0.1771, 0.2405]], "relaxed_in": "r²SCAN+U (U = 1.7 eV on Mn)", "starting_structure": "a calculated one from the Alexandria database"}, "ground_state": {"method": "r²SCAN+U", "program": "dft", "energy_above_hull_meV_per_atom": 43, "magnetic_order": "antiferromagnetic"}, "notes_on_the_results": {"notes": ["By Löwdin's projections, Mn's d orbitals hold 5.16 electrons, and dxy + dx²−y² − (dxz + dyz)/2 − dz² is −0.02, with z along the axis of Vzz. These counts move charge from anions to cations, so they compare only between sites with like neighbours, and to about 0.03 electron. A positive imbalance makes Vzz more positive, but uneven p orbitals, which aren't counted, often outweigh it.", "Where the asymmetry is near 1, Vzz's sign and axis say little.", "The remaining notes are on the crystal's structure and ground state.", "The crystal's relaxation moved far from the starting structure."]}, "run_times": {"this_property": ["r²SCAN+U single point with electric field gradients (22 atoms, 180 k-points, spin-polarised): 28 s on 16 vCPUs (AMD EPYC).", "r²SCAN+U single point (22 atoms, 180 k-points, spin-polarised): 37 s on 16 vCPUs (AMD EPYC).", "Together these used 17 vCPU-minutes."]}}